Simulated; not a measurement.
{"formula": "Au2ZnAl6", "space_group": "Immm", "property": "electric field gradients and quadrupole couplings", "method": {"name": "r²SCAN", "program": "dft", "known_error": "In our tests on 74 crystals, 83 quadrupole couplings of various elements lay typically 10% from the measured ones, and within 25% four times in five, though small ones can be far off."}, "notes": ["Spin–orbit coupling is left out, which can move the gradients at and beside Au. In our tests it moved some heavy elements' by next to nothing, and Bi's in Bi₂Se₃ by over half."], "caution": "Some of these results are doubtful; see the notes after them.", "structure": {"cell": {"a": 4.219, "b": 5.98, "c": 12.677}, "sites": [["Au", "4i", 0, 0, 0.3341], ["Zn", "2a", 0, 0, 0], ["Al", "4h", 0, 0.2534, 0.5], ["Al", "8l", 0, 0.2473, 0.1658]], "relaxed_in": "r²SCAN", "starting_structure": "a guess, made by putting other elements into another crystal's structure, and relaxing or resizing it with learned potentials"}, "values": {"sites": null}, "ground_state": {"method": "r²SCAN", "program": "dft", "energy_above_hull_meV_per_atom": 0, "magnetic_order": "none"}, "notes_on_the_results": {"notes": ["The gradients are for atoms at rest. Vzz is the tensor's principal value of largest size, in 10²¹ V/m², and η its asymmetry. C_Q is the size of eQVzz/h, for ¹⁹⁷Au, which has spin 3/2 and Q = +547 mb (Stone, IAEA, INDC(NDS)-0833, 2021). A site's number counts its element's sites in the structure's order. None is given as a value, since a gradient at Au didn't settle.", "The gradient at Au didn't settle, since its Vzz of about −0.16 changes by 0.14 on a coarser mesh of k-points.", "Vzz at other sites: Zn +0.95, Al1 −0.69 (with η = 0.89, so of unsure sign), Al2 +0.56.", "At another element's site that isn't called unsure, a coarser mesh of k-points may change the gradient by up to a quarter, or by 0.04 × 10²¹ V/m² where it is small."]}, "run_times": {"this_property": ["r²SCAN single point with electric field gradients, 2 runs (9 atoms, 800 eV cutoff): 23 s (1,125 k-points) and 51 s (2,560 k-points) on 16 vCPUs (AMD EPYC)."]}}